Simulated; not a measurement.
{"series": "Core levels after a step on bare Co(0001): ZnEt₂ loses one Et after another, the first as it arrives from the gas", "what_changes": "the number of ligands already lost", "about": "These values are gathered from the members' own records, and the series may have further members that aren't given here. A pair of members is compared in the methods that have both. The methods disagree on it if two put it in opposite orders, each by more than any stated margin, and it's otherwise too close to tell if one is within that margin. Signs are counted likewise. A percentage is null where the mean size is within the margin. Agreement between methods doesn't show that they're right.", "quantities": [{"quantity": "Zn 2p3/2 binding energy from the Fermi level, in eV", "methods_and_checks": ["Plane-wave PAW DFT in VASP 6.6.1, as the difference of total energies with and without a core hole, corrected on a surface for the hole's periodic images. Each functional takes the same structure, which r²SCAN+rVV10 in our DFT code relaxed, mostly from a learned potential's proposal. Each element's binding energies are tied to one measured line, so the functionals' agreement on their size shows little, and it's their changes between members that test them. The runs have a frozen core, and on our test molecules r²SCAN's 2p shifts of Al, Si, P and S were on average 6 to 7% larger than all-electron PySCF's, by up to 0.6 eV, and some metals' were off by as large a share or more. A small shift whose initial- and final-state parts nearly cancel can be off by a larger one. A member with unlike atoms of an element gives the sort that its note names. Unless the quantity names an element, that atom can be of another element from one member to the next, as the one that binds comes first. Outside metals each face has its own zero, its vacuum level, so a change of binding energy between faces includes that of their potentials, and spectra wouldn't show it as it stands. Members can differ in their site and coverage, and their own records have the known errors."], "members": [{"member": "0", "note": "2p3/2 of Zn in C2H5Zn, bonded to C, and to 3 Co of the surface; its sort is unchecked against measurements", "r²SCAN": 1021.19, "RPBE": 1021.13, "PBEsol": 1021.09}, {"member": "1", "note": "2p3/2 of Zn, bonded to 3 Co of the surface; its sort is unchecked against measurements", "r²SCAN": 1021.3, "RPBE": 1021.29, "PBEsol": 1021.28}], "agreement": {"margin": 0.1, "all methods": {"on_each_member's_sign": {"agree": 2, "disagree": 0}, "on_each_pair's_order": {"agree": 1, "disagree": 0}}, "RPBE against r²SCAN": {"on_each_member's_sign": {"agree": 2, "disagree": 0}, "on_each_pair's_order": {"agree": 1, "disagree": 0}, "mean_difference": -0.035, "mean_absolute_difference_as_percent_of_the_mean_size": 0.0, "mean_absolute_difference_in_changes_between_members_as_percent_of_their_mean_size": 45.5}, "PBEsol against r²SCAN": {"on_each_member's_sign": {"agree": 2, "disagree": 0}, "on_each_pair's_order": {"agree": 1, "disagree": 0}, "mean_difference": -0.06, "mean_absolute_difference_as_percent_of_the_mean_size": 0.0, "mean_absolute_difference_in_changes_between_members_as_percent_of_their_mean_size": 72.7}}}, {"quantity": "C 1s binding energy from the Fermi level, in eV", "methods_and_checks": ["Plane-wave PAW DFT in VASP 6.6.1, as the difference of total energies with and without a core hole, corrected on a surface for the hole's periodic images. Each functional takes the same structure, which r²SCAN+rVV10 in our DFT code relaxed, mostly from a learned potential's proposal. Each element's binding energies are tied to one measured line, so the functionals' agreement on their size shows little, and it's their changes between members that test them. The runs have a frozen core, and on our test molecules r²SCAN's 2p shifts of Al, Si, P and S were on average 6 to 7% larger than all-electron PySCF's, by up to 0.6 eV, and some metals' were off by as large a share or more. A small shift whose initial- and final-state parts nearly cancel can be off by a larger one. A member with unlike atoms of an element gives the sort that its note names. Unless the quantity names an element, that atom can be of another element from one member to the next, as the one that binds comes first. Outside metals each face has its own zero, its vacuum level, so a change of binding energy between faces includes that of their potentials, and spectra wouldn't show it as it stands. Members can differ in their site and coverage, and their own records have the known errors."], "members": [{"member": "0", "note": "1s of C in C2H5, bonded to 2 H and C, and to 3 Co of the surface; its sort is unchecked against measurements", "r²SCAN": 284.04, "RPBE": 284.17, "PBEsol": 284.27}, {"member": "1", "note": "1s of C in C2H5, bonded to 2 H and C, and to 3 Co of the surface; its sort is unchecked against measurements", "r²SCAN": 284.02, "RPBE": 284.14, "PBEsol": 284.23}], "agreement": {"margin": 0.1, "all methods": {"on_each_member's_sign": {"agree": 2, "disagree": 0}, "on_each_pair's_order": {"agree": 0, "disagree": 0, "too_close_to_tell": 1}}, "RPBE against r²SCAN": {"on_each_member's_sign": {"agree": 2, "disagree": 0}, "on_each_pair's_order": {"agree": 0, "disagree": 0, "too_close_to_tell": 1}, "mean_difference": 0.125, "mean_absolute_difference_as_percent_of_the_mean_size": 0.0, "mean_absolute_difference_in_changes_between_members_as_percent_of_their_mean_size": null}, "PBEsol against r²SCAN": {"on_each_member's_sign": {"agree": 2, "disagree": 0}, "on_each_pair's_order": {"agree": 0, "disagree": 0, "too_close_to_tell": 1}, "mean_difference": 0.22, "mean_absolute_difference_as_percent_of_the_mean_size": 0.1, "mean_absolute_difference_in_changes_between_members_as_percent_of_their_mean_size": null}}}, {"quantity": "shift from the substrate's own line, of a surface atom that the species has changed, in eV", "methods_and_checks": ["Plane-wave PAW DFT in VASP 6.6.1, as the difference of total energies with and without a core hole, corrected on a surface for the hole's periodic images. Each functional takes the same structure, which r²SCAN+rVV10 in our DFT code relaxed, mostly from a learned potential's proposal. Each element's binding energies are tied to one measured line, so the functionals' agreement on their size shows little, and it's their changes between members that test them. The runs have a frozen core, and on our test molecules r²SCAN's 2p shifts of Al, Si, P and S were on average 6 to 7% larger than all-electron PySCF's, by up to 0.6 eV, and some metals' were off by as large a share or more. A small shift whose initial- and final-state parts nearly cancel can be off by a larger one. A member with unlike atoms of an element gives the sort that its note names. Unless the quantity names an element, that atom can be of another element from one member to the next, as the one that binds comes first. Outside metals each face has its own zero, its vacuum level, so a change of binding energy between faces includes that of their potentials, and spectra wouldn't show it as it stands. Members can differ in their site and coverage, and their own records have the known errors."], "members": [{"member": "0", "note": "2p3/2 of surface Co bonded to 9 Co, and to 2 C of the species; its own record has a doubt; its sort is unchecked against measurements", "r²SCAN": -0.04, "RPBE": -0.12, "PBEsol": -0.12}, {"member": "1", "note": "2p3/2 of surface Co bonded to 9 Co, and to 2 C of the species; its own record has a doubt; its sort is unchecked against measurements", "r²SCAN": -0.04, "RPBE": -0.14, "PBEsol": -0.14}], "agreement": {"margin": 0.1, "all methods": {"on_each_member's_sign": {"agree": 0, "disagree": 0, "too_close_to_tell": 2}, "on_each_pair's_order": {"agree": 0, "disagree": 0, "too_close_to_tell": 1}}, "RPBE against r²SCAN": {"on_each_member's_sign": {"agree": 0, "disagree": 0, "too_close_to_tell": 2}, "on_each_pair's_order": {"agree": 0, "disagree": 0, "too_close_to_tell": 1}, "mean_difference": -0.09, "mean_absolute_difference_as_percent_of_the_mean_size": null, "mean_absolute_difference_in_changes_between_members_as_percent_of_their_mean_size": null}, "PBEsol against r²SCAN": {"on_each_member's_sign": {"agree": 0, "disagree": 0, "too_close_to_tell": 2}, "on_each_pair's_order": {"agree": 0, "disagree": 0, "too_close_to_tell": 1}, "mean_difference": -0.09, "mean_absolute_difference_as_percent_of_the_mean_size": null, "mean_absolute_difference_in_changes_between_members_as_percent_of_their_mean_size": null}}}]}